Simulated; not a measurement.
{"fragment": "O2", "formula": "O2", "covered_by": "Cl*, 6 in the cell, or 6.0 a nm²", "face": "Rh(111)", "about": "Part of a network of reactions for the thermal atomic layer deposition of Rh on itself. The slab was cut from the crystal at rev-vdW-DF2's lattice (a = 3.811 Å), and is 6.6 Å thick, with its lowest 50% of atoms held. In rev-vdW-DF2's tests of this slab with Cl, CO and an adatom, a finer k-mesh than the energies' moved an energy of adsorption by up to 0.01 eV (0.6%), a wider cell (where the site was the same) by 0.04 eV (2.1%), and more held layers by 0.06 eV (3.0%), where the percentages are of those energies' mean size. The clean slab has no moment in rev-vdW-DF2, but r²SCAN+rVV10 has a magnetic state that is 3 meV an atom lower, which isn't used.", "method": "Plane-wave PAW DFT in our DFT code. rev-vdW-DF2 made the structures and vibrations, from starts that learned potentials proposed, and r²SCAN+rVV10, optB88-vdW and RPBE are single points on those structures. optB88-vdW is close kin to rev-vdW-DF2, so their agreement shows little. RPBE has no dispersion, so it binds large fragments too weakly, to the slab and to each other. A star marks what is adsorbed. Energies are electronic, with no zero-point energy unless they say so. PET-MAD ran with D3 dispersion. The slab is Rh64, with its lowest 32 atoms held, in a cell of 1.01 nm² by 22.5 Å, with a dipole correction. Its k-mesh is 2×2 shifted for structures and 3×3 shifted for energies, which are extrapolated from a Gaussian smearing of 0.2 eV. Each energy had a search for lower electronic states. rev-vdW-DF2's also tested for a magnet, and the other methods have spin only where it found one. In a bond or a structure the slab's atoms are marked (s) and the layer's (l), and z is from the slab's highest atom under the layer alone. Atoms count as bonded within 1.22 times the sum of their covalent radii plus 0.1 Å, and hollows of different stacking aren't told apart. Wavenumbers are with the slab held still, so by the reduced mass the stretch of a bond to one of its atoms is too low, by up to about half where that atom is much the lighter. The layer is held still too, so the stretch of a heavy atom's bond to one of its light atoms can be several times too low. The layer's copies are spectators, and whatever the equation names is added to them. Every structure has that same count, which stay whole on the slab but are arranged anew, and its energy is taken against the layer alone, as its own search arranged it, which needn't be the lowest way. What is added can squeeze the spectators into the rest of a small cell, which can cost more than on a wide face at this coverage. Only a metal atom that is added, bare or in a complex, may bond to spectators, and not if one of its ligands is their like. Any other bond to one counts as another species, and so as another step. Whether such a layer would form, or last at a process's temperature, isn't tested here.", "the_layer_alone_in_rev-vdW-DF2": {"copies_by_their_bonds": {"Cl to 3 Rh": 4, "Cl to 2 Rh": 2}}, "known_errors": ["Against 9 binding energies of H, O and small molecules on Ru, Rh and Ir, derived from measurements, the mean absolute error was 0.33 eV (29% of the mean size) in rev-vdW-DF2, 0.49 (43%) in r²SCAN+rVV10, 0.33 (29%) in optB88-vdW and 0.29 (25%) in RPBE. In rev-vdW-DF2, all of them were too strong. RPBE's error is mostly that of NH₃ and two alkanes, which it binds too weakly or not at all. In rev-vdW-DF2, 7 differences between them of over 0.2 eV (0.61 on average) were 25% off, and 100% had the right sign. So rev-vdW-DF2 missed our pass mark (0.2 eV and 25%, with differences under 50% off and 85% right in sign). Trends between faces are barely tested. No measured case had a halogen, a precursor or a large ligand, or was on Mo or a compound.", "That check is of clean faces. Among spectators only two values were checked, water's binding among O on Ru and CO's barrier to burning among O on Rh (with 0.44 of a layer, against the measured 0.5), and the mean absolute error was 0.18 eV (20% of the mean size) in rev-vdW-DF2, 0.33 (37%) in r²SCAN+rVV10, 0.18 (21%) in optB88-vdW and 0.27 (30%) in RPBE. These are too few for a pass.", "A lower arrangement may exist. A fragment that is no step's reactant has seldom had such a start.", "Of 161 random states and tops on covered faces, a search twice as long from another seed found one lower by over 0.1 eV for 29 (18%), by 1.12 eV at most, and only a higher one for 25. It found one for 1 of the 2 that had none.", "In 14 random cases with no spin in the narrower cells, VASP's r²SCAN+rVV10 gave the saddles' heights over their two ends within 0.008 eV of this program's on average (1.0% of their mean size), and 0.04 eV at worst."], "search": "The learned potential PET-MAD relaxed 56 starts, and then 32 changes to the lowest. The starts brought the free molecule down onto the layer or into a hole in it, or took its poses from the clean face, so a lower form may lie behind a barrier. Another learned potential relaxed the lowest again. DFT relaxed 5 of the proposed structures.", "reaction": "O2(g) → O2*", "its_energy_eV": {"covered": {"rev-vdW-DF2": -1.28, "r²SCAN+rVV10": -1.17, "optB88-vdW": -1.34, "RPBE": -0.48, "range": "0.86 eV, 81% of their mean size (0.17 eV without RPBE)", "signs": "agree"}, "clean": {"rev-vdW-DF2": -1.7, "r²SCAN+rVV10": -1.71, "optB88-vdW": -1.73, "RPBE": -0.92}}, "rise_from_the_clean_face_eV": {"rev-vdW-DF2": 0.42, "r²SCAN+rVV10": 0.54, "optB88-vdW": 0.39, "RPBE": 0.44, "range": "0.15 eV, 34% of their mean size (0.15 eV without RPBE)", "signs": "agree"}, "in_rev-vdW-DF2": {"bonded": "O to 1 Rh (×2)", "bonded_on_the_clean_face": "O to 2 Rh; O to 1 Rh", "bonds_to_the_slab_Å": {"O1–Rh(s)": [1.97], "O2–Rh(s)": [1.95]}, "own_bonds_Å": {"O1–O2": 1.37}, "bader_charge_e": -0.6, "bader_charges_e": {"O1": -0.3, "O2": -0.3}, "work_function_eV": {"the_layer_alone": 5.45, "with_it": 5.78}, "wavenumbers_cm-1": "130 230 241 429 527 820", "to_the_nearest_spectators_Å": ["O1–Cl(l) 3.14", "O2–Cl(l) 3.48", "O1–Cl(l) 3.50"], "structure_Å": "O1 0.00 0.00 1.91; O2 -1.37 -0.03 1.90; Rh(s) 0.65 -0.01 0.05; Rh(s) -1.95 -0.07 0.04; Cl(l) 2.91 -1.17 1.99; Cl(l) -1.37 3.44 1.96; Cl(l) 0.15 -3.50 1.96"}, "doubts": ["Some of these results are doubtful; see the notes after them."], "notes_on_the_results": {"doubts": ["In rev-vdW-DF2 1 of 3 starts of O2* on the clean face didn't stay as they were. The lowest of those became 2 O*, 2.59 eV below the given state, which may be short-lived."]}, "run_times": ["a search for a fragment's layers with the learned potential PET-MAD (80 atoms): 1,320 s on 16 vCPUs (AMD EPYC).", "anneals by molecular dynamics, and relaxations with a learned potential, and not DFT (70 atoms): 82 s on one shared H100.", "relaxations with a learned potential, and not DFT, 2 runs (70 to 72 atoms): 1 s each on one shared H100.", "rev-vdW-DF2 relaxation of a slab in our DFT code, 9 runs (70 to 72 atoms): 43 to 161 s each on 16 vCPUs (AMD EPYC).", "rev-vdW-DF2 single point on a slab in our DFT code, with a search for lower electronic states, 3 runs (70 to 72 atoms): 22 to 224 s each on 16 vCPUs (AMD EPYC).", "a search for a fragment's poses with the learned potential PET-MAD (66 atoms): 126 s on 16 vCPUs (AMD EPYC).", "a search for a fragment's poses among spectators with the learned potential PET-MAD, 2 runs (72 atoms): 183 to 233 s each on 16 vCPUs (AMD EPYC).", "r²SCAN+rVV10 single point on a slab in our DFT code, with a search for lower electronic states, 2 runs (70 to 72 atoms): 106 to 113 s each on 16 vCPUs (AMD EPYC).", "optB88-vdW single point on a slab in our DFT code, with a search for lower electronic states, 2 runs (70 to 72 atoms): 40 to 53 s each on 16 vCPUs (AMD EPYC).", "RPBE single point on a slab in our DFT code, with a search for lower electronic states, 2 runs (70 to 72 atoms): 27 to 37 s each on 16 vCPUs (AMD EPYC).", "rev-vdW-DF2 force constants of an adsorbate by finite differences in our DFT code (72 atoms): 131 s on 16 vCPUs (AMD EPYC)."]}